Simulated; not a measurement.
{"formula": "Ag7S5", "space_group": "C2/m", "property": "Bader charges", "method": {"name": "r²SCAN, with Bader's analysis of the density", "program": "our DFT code", "known_error": "In our tests on over 100 crystals, our DFT code's and VASP's mean charges of an element differed by 0.01 e in the median, and by about 0.3 e at most, in perchlorates, where our DFT code's match a calculation with all the electrons."}, "notes": ["Sites are numbered by element in the order of the structure's list, and are given only where an element's atoms differ by 0.05 e or more.", "A Bader charge is not an oxidation state: in a salt it's usually smaller, and in an alloy it also counts how the atoms share the space.", "Our own script averages the atoms' charges, and gives any maximum of the density on a bond between two like atoms of a non-metal or metalloid to those atoms.", "Electrons between the atoms, as in an electride, count as an atom's unless the density has a maximum there."], "structure": {"cell": {"a": 12.2, "b": 3.548, "c": 11.087, "beta": 104.07}, "sites": [["Ag", "2a", 0, 0, 0], ["Ag", "4i", 0.1538, 0, 0.5745], ["Ag", "4i", 0.2392, 0, 0.8422], ["Ag", "4i", 0.4666, 0, 0.7221], ["S", "2d", 0, 0.5, 0.5], ["S", "4i", 0.2069, 0, 0.3108], ["S", "4i", 0.3885, 0, 0.0744]], "relaxed_in": "r²SCAN", "starting_structure": "a calculated one from the Alexandria database"}, "values": {"mean_charges_e": {"Ag": 0.48, "S": -0.68}, "charges_of_unlike_sites_e": {"Ag1": 0.52, "Ag2": 0.51, "Ag3": 0.49, "Ag4": 0.43, "S1": -0.67, "S2": -0.71, "S3": -0.65}, "mean_basin_volumes_Å3": {"Ag": 18.6, "S": 20.5}}, "ground_state": {"method": "r²SCAN", "program": "our DFT code", "energy_above_hull_meV_per_atom": 65, "magnetic_order": "none"}, "run_times": {"this_property": ["Our DFT code, r²SCAN single point with Bader charges (12 atoms, 432 k-points): 23 s on 16 vCPUs (Intel Xeon)."]}}